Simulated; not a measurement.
{"formula": "FeGe", "space_group": "P2_13", "property": "sound speeds, the Debye temperature, and rough estimates of the thermal conductivity", "method": {"name": "Christoffel's equation for sound, starting from the crystal as relaxed in PBE+D3", "program": "dft", "run_in": "PBE+D3", "by_quantity": ["Debye temperature, longitudinal speed of sound, transverse speed of sound: PBE+D3, from the elastic constants"], "in_general": "The elastic constants, from strained cells in the ground state's own method, give the speeds and the Debye temperature. Cahill's model gives the conductivity of a glass, and Slack's formula a rough one for the crystal, with no scattering calculated and the anharmonicity guessed from Poisson's ratio. In our test on 51 measured crystals, with r²SCAN's elastic constants, Slack's was typically off by a factor of 2.6, either way. The ground state's own program gives the stresses. Our own scripts fit the elastic constants to them, and apply the published formulas."}, "structure": {"cell": {"a": 4.612}, "sites": [["Fe", "4a", 0.1135, 0.1135, 0.1135], ["Ge", "4a", 0.4078, 0.4078, 0.4078]], "relaxed_in": "PBE+D3", "starting_structure": "a measured one from the Crystallography Open Database"}, "values": {"longitudinal_sound_speed_of_a_polycrystal_in_km/s": 5.93, "shear_sound_speed_of_a_polycrystal_in_km/s": 3.28, "Debye_mean_of_the_sound_speeds_in_km/s": 3.65, "highest_sound_speed_in_any_direction_in_km/s": 6.07, "lowest_sound_speed_in_any_direction_in_km/s": 3.01, "acoustic_impedance_of_a_polycrystal_in_MRayl": 51.6, "Debye_temperature_from_the_elastic_constants_in_K": 471, "least_lattice_thermal_conductivity_at_300_K_by_Cahill's_model_in_W/(m_K)": 1.12, "lattice_thermal_conductivity_at_300_K_by_Slack's_formula_in_W/(m_K)": null}, "notes_on_the_results": {"notes": ["Sound, from the elastic constants by the DFT code's PBE+D3: in a polycrystal 5.93 km/s lengthwise and 3.28 in shear, from a bulk modulus of 181 GPa, a shear modulus of 93.7 GPa and a density of 8.70 g/cm³. Its acoustic impedance is 51.6 MRayl.", "The three waves' speeds in km/s are 5.73, 3.48 and 3.48 along a. Over all directions they range from 3.01 to 6.07.", "Debye temperature: 471 K, from a mean speed of 3.65 km/s, which is over the single crystal's directions and weights the slowest waves most.", "Cahill's model gives 1.12 W/(m K) at 300 K for the conductivity that its lattice would have as a glass, which is roughly the least that it could have.", "In PBE+D3 it is a metal, whose electrons carry and scatter heat, so Slack's estimate is left out."]}, "run_times": {"this_calculation": ["PBE+D3 relaxation in a fixed cell for the elastic constants, 3 runs (8 atoms, 15×15×15 k-mesh, spin-polarised): from 25 s (1 step) to 21 min (4 steps) on 16 vCPUs, summing to 27 min."]}}